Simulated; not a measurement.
{"formula": "C5H6N2S", "space_group": "C2/c", "property": "band gap under pressure", "method": {"name": "r²SCAN+rVV10, from cells of slightly less and more volume with the shape and atoms relaxed, at 0 K", "program": "dft", "known_error": "In our tests of r²SCAN on nine mostly stiff crystals without moments, the gap's dE/d ln V was on average 1.0 eV from the measured one and its dE/dP 7 meV per GPa, though a soft crystal's error per GPa can be many times that."}, "notes": ["Its molecules, chains or layers are only weakly bound to one another, so the modulus, and any slope per GPa, is rough.", "The remaining notes are on the crystal's structure and ground state.", "In a crystal of molecules, the gap in r²SCAN+rVV10 was typically 35 to 45% narrower than by G₀W₀ in our tests."], "values": {"gap_slope_with_pressure_meV_per_GPa": -86.4, "gap_slope_with_log_volume_eV": 1.13, "least_direct_gap_slope_with_log_volume_eV": 1.43, "hydrostatic_bulk_modulus_GPa": 13.1}, "structure": {"cell": {"a": 16.227, "b": 7.289, "c": 9.614, "beta": 100.71}, "sites": [["C", "8f", 0.0238, 0.2159, 0.4392], ["C", "8f", 0.0868, 0.1148, 0.3952], ["C", "8f", 0.1342, 0.2202, 0.6162], ["C", "8f", 0.1563, 0.1172, 0.506], ["C", "8f", 0.1799, 0.2624, 0.7549], ["H", "8f", 0.0182, 0.3468, 0.6316], ["H", "8f", 0.0394, 0.2466, 0.1133], ["H", "8f", 0.0824, 0.0452, 0.295], ["H", "8f", 0.2164, 0.0524, 0.5072], ["H", "8f", 0.2103, 0.287, 0.1088], ["H", "8f", 0.2141, 0.3725, 0.279], ["N", "8f", 0.0531, 0.2787, 0.5709], ["N", "8f", 0.2416, 0.2978, 0.2105], ["S", "8f", 0.1359, 0.3884, 0.871]], "relaxed_in": "r²SCAN+rVV10", "starting_structure": "a measured one from the Crystallography Open Database"}, "ground_state": {"method": "r²SCAN+rVV10", "program": "dft", "energy_above_hull_meV_per_atom": 157, "band_gap_eV": 2.85, "magnetic_order": "none"}, "notes_on_the_results": {"notes": ["With 2% less and more volume (steps of 0.02 in ln V), and the shape and atoms relaxed, the pressure changes by +0.28 and −0.24 GPa, which is a bulk modulus of 13.1 GPa. Each 1% of volume changes a by 0.18%, b by 0.63% and c by 0.19%, and the angles too.", "The r²SCAN+rVV10 gap changes by −23 meV when squeezed and by +22 meV when stretched, so dE/d ln V is 1.13 eV and dE/dP is −86.4 meV per GPa.", "The least direct gap changes by −29 meV when squeezed and by +28 meV when stretched, so its dE/d ln V is 1.43 eV and its dE/dP is −109.3 meV per GPa.", "The remaining notes are on the crystal's structure and ground state.", "Its volume ends 6% smaller than in the measured structure from which it began. The calculation leaves out thermal and zero-point expansion."]}, "run_times": {"this_property": ["r²SCAN+rVV10 relaxation in a fixed cell, 9 runs (56 atoms, 72 k-points): from 16 s (4 steps) to 66 s (8 steps) on 16 vCPUs, summing to 5.7 min.", "r²SCAN+rVV10 single point with band energies, 3 runs (56 atoms): from 15 s (18 k-points, bands at 28 k-points) to 19 s (24 k-points, bands at 28 k-points) on 16 vCPUs (Intel Xeon), summing to 52 s.", "Together these used 1.8 vCPU-hours."]}}